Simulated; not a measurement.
{"step": "RhCp(CO)2* + O* → Rh(cyclo[CCHCHCHCH])(CO)2* + OH*", "abbreviations": {"Cp": "cyclopentadienyl, C5H5"}, "face": "Rh(111)", "about": "Part of a network of reactions for the thermal atomic layer deposition of Rh on itself. The slab was cut from the crystal at rev-vdW-DF2's lattice (a = 3.811 Å), and is 6.6 Å thick, with its lowest 50% of atoms held. In rev-vdW-DF2's tests of this slab with Cl, CO and an adatom, a finer k-mesh than the energies' moved an energy of adsorption by up to 0.01 eV (0.6%), a wider cell (where the site was the same) by 0.04 eV (2.1%), and more held layers by 0.06 eV (3.0%), where the percentages are of those energies' mean size. The clean slab has no moment in rev-vdW-DF2, but r²SCAN+rVV10 has a magnetic state that is 3 meV an atom lower, which isn't used.", "method": "Plane-wave PAW DFT in our DFT code. rev-vdW-DF2 made the structures and vibrations, from starts that learned potentials proposed, and r²SCAN+rVV10, optB88-vdW and RPBE are single points on those structures. optB88-vdW is close kin to rev-vdW-DF2, so their agreement shows little, and RPBE has no dispersion, so it binds large fragments too weakly. A star marks what is adsorbed. Each fragment is alone in its cell on a clean face, where a film that grows is crowded and rough. Energies are electronic, with no zero-point energy unless they say so. The slab is Rh100, with its lowest 50 atoms held, in a cell of 1.57 nm² by 25 Å, with a dipole correction. Its k-mesh is 2×2 shifted for structures and 3×3 for energies, which are extrapolated from a Gaussian smearing of 0.2 eV. Each energy had a search for lower electronic states. rev-vdW-DF2's also tested for a magnet, and the other methods have spin only where it found one. Wavenumbers are with the slab held still, so by the reduced mass the stretch of a bond to one of its atoms is too low, by up to about half where that atom is much the lighter. Reactants and products are each at their lowest found, and apart, from runs that aren't among those timed here. For a metal complex that any cycle doses, a whole silane, H2, O2, O3 and N2O, that is only among the forms in which it lands from the gas. Atoms count as bonded within 1.22 times the sum of their covalent radii plus 0.1 Å, and hollows of different stacking aren't told apart.", "search": "The learned potential PET-MAD began 18 scans and 40 guesses with the bonds half made, and refined the lowest, which it also tried at 24 other places. Another learned potential climbed from 32 copies of the lowest tops. DFT tried 2 of the lowest paths, and a lower one may exist. Moves between sites and conformers are taken to be faster than the step. One calculator jumped between all these structures, which is the likely cause of any warning on its trajectory's energy.", "known_errors": ["Against 15 barriers of small molecules on Ru, Rh, Ir and NiAl, derived from measurements (three are those of functionals that match molecular beams, one of them RPBE), the mean absolute error was 0.41 eV (46% of the mean size) in rev-vdW-DF2, 0.50 (55%) in r²SCAN+rVV10, 0.35 (39%) in optB88-vdW and 0.16 (18%) in RPBE. On average rev-vdW-DF2 put the 7 from the gas 0.56 eV (77%) too low, the 5 splittings on the surface 0.29 eV (31%) too low and the 3 recombinations 0.28 eV (22%) too high. In rev-vdW-DF2, 29 differences between them of over 0.2 eV (0.87 on average) were 58% off, and 86% had the right sign. So rev-vdW-DF2 missed our pass mark (0.2 eV and 25%, with differences under 50% off and 85% right in sign). RPBE met it. Trends between faces are barely tested. No measured case had a halogen, a precursor or a large ligand, or was on Mo or a silicide.", "In all 26 whole reactions that were checked against tabulated enthalpies (of metal halides, carbonyls and RuO₄), all four methods put the way from the gaseous precursor to the film too far uphill, by a mean 1.6 to 1.9 eV a molecule (47% to 57% of the mean size). Their spread doesn't show this error, and how it's shared among the steps is unknown.", "A random 162 steps were searched again on PET-MAD alone, about three times as hard and from another seed. In rev-vdW-DF2 its top was over 0.1 eV lower (about 14% of a typical barrier) in 24, and that much higher in 11. Only 10 of the lower ones were converged saddles that lead to the products, and those were at most 0.5 eV lower.", "As a test of the program alone, VASP made r²SCAN+rVV10 single points on the same structures for 1099 steps of smaller fragments without spin. Its barriers differed from our DFT code's by a mean 0.004 eV (0.6% of their mean size), and by at most 0.03."], "outcome": "The top is a saddle that was converged on DFT's forces, with a negative curvature along its mode. DFT relaxations from its two sides gave the structures before and after it. Those could stop at 0.05 eV/Å, so either may be a shelf and no true minimum.", "top_above_the_reactants_eV": {"rev-vdW-DF2": 1.08, "r²SCAN+rVV10": 1.13, "optB88-vdW": 1.12, "RPBE": 1.45, "range": "0.37 eV, 31% of their mean size (0.05 eV without RPBE)"}, "reaction_energy_eV": {"rev-vdW-DF2": -0.59, "r²SCAN+rVV10": -0.84, "optB88-vdW": -0.4, "RPBE": 0.18, "range": "1.02 eV, 203% of their mean size (0.44 eV without RPBE)", "signs": "differ, but only by RPBE's"}, "rates": {"about": "By transition-state theory, at kT/h over the highest in free energy of the top and the two sides, with no tunnelling, diffusion or count of equivalent paths. Where two fragments meet, a constant is per site, and is to be multiplied by both coverages. The adsorbate's atoms vibrate harmonically on a rigid slab, with imaginary modes and those under 50 cm⁻¹ raised to that, which understates the entropy of what is loosely bound.", "°C": [200, 300, 400], "forward": {"rev-vdW-DF2_zero_point_change_to_the_top_eV": -0.23, "rev-vdW-DF2_prefactor_over_the_top_at_300_°C_per_s": "2.4e+12", "log10_rate_constant_per_s": {"rev-vdW-DF2": [3.2, 4.8, 6.0], "r²SCAN+rVV10": [2.7, 4.5, 5.7], "optB88-vdW": [2.8, 4.5, 5.7], "RPBE": [-0.7, 1.6, 3.3], "range": [3.9, 3.2, 2.7], "range_without_RPBE": [0.5, 0.3, 0.3]}}, "backward": {"rev-vdW-DF2_zero_point_change_to_the_top_eV": -0.13, "rev-vdW-DF2_prefactor_over_the_top_at_300_°C_per_s": "3.7e+13", "log10_rate_constant_per_s": {"rev-vdW-DF2": [-2.9, 0.0, 2.1], "r²SCAN+rVV10": [-6.0, -2.5, -0.1], "optB88-vdW": [-1.3, 1.3, 3.2], "RPBE": [1.4, 3.6, 5.1], "range": [7.4, 6.1, 5.2], "range_without_RPBE": [4.7, 3.8, 3.3]}}}, "in_rev-vdW-DF2": {"apart": {"RhCp(CO)2*": "Rh to 3 Rh; C to 1 Rh (×2)", "O*": "O to 3 Rh", "Rh(cyclo[CCHCHCHCH])(CO)2*": "Rh to 3 Rh; C to 1 Rh (×6); C to 3 Rh", "OH*": "O to 3 Rh"}, "along_the_path": {"before": {"eV_against_the_top_on_the_structures_mesh": -1.04, "parting_C4–H5_Å": 1.09, "forming_H5–O16_Å": 2.12, "bonded": "Rh to 3 Rh; C to 1 Rh (×5); O to 3 Rh"}, "top": {"eV_against_the_top_on_the_structures_mesh": 0.0, "parting_C4–H5_Å": 1.39, "forming_H5–O16_Å": 1.24, "bonded": "Rh to 3 Rh; C to 1 Rh (×4); O to 2 Rh"}, "after": {"eV_against_the_top_on_the_structures_mesh": -0.48, "parting_C4–H5_Å": 2.42, "forming_H5–O16_Å": 0.98, "bonded": "Rh to 3 Rh; C to 1 Rh (×4); O to 2 Rh"}}, "at_the_top": {"bonds_to_the_slab_Å": {"Rh1–Rh(s)": [2.46, 2.75, 2.78], "C4–Rh(s)": [2.08], "C6–Rh(s)": [2.17], "C12–Rh(s)": [1.93], "C14–Rh(s)": [1.95], "O16–Rh(s)": [2.02, 2.04]}, "own_bonds_Å": {"C2–C4": 1.42, "C4–H5": 1.39, "C4–C6": 1.49, "Rh1–C8": 2.25, "C6–C8": 1.49, "Rh1–C10": 2.19, "C2–C10": 1.43, "C8–C10": 1.44, "Rh1–C12": 2.1, "C12–O13": 1.18, "Rh1–C14": 2.02, "C14–O15": 1.18, "H5–O16": 1.24}, "bader_charge_e": -0.94, "bader_charges_e": {"Rh1": 0.34, "C2": -0.04, "C4": -0.25, "C6": -0.13, "C8": -0.1, "C10": -0.12, "C12": 0.84, "O13": -1.08, "C14": 0.83, "O15": -1.08, "O16": -0.84}, "work_function_eV": {"clean": 5.42, "with_it": 5.19}, "d_band_centre_of_the_bonded_atoms_when_clean_eV": -1.77, "largest_move_of_a_slab_atom_Å": 0.24, "wavenumbers_cm-1": "1411i 41 57 62 92 106 152 168 196 207 214 227 290 301 324 354 389 394 404 412 422 450 492 512 578 716 774 780 804 841 857 937 950 1022 1038 1073 1161 1178 1252 1288 1329 1366 1802 1828 2903 3073 3099 3104", "structure_Å": "Rh1 0.00 0.00 2.15; C2 -2.76 0.19 2.89; H3 -3.19 1.19 2.99; C4 -3.27 -0.83 2.06; H5 -4.61 -1.17 1.98; C6 -2.36 -2.00 2.19; H7 -2.80 -2.99 2.42; C8 -1.28 -1.58 3.11; H9 -0.66 -2.30 3.66; C10 -1.61 -0.27 3.60; H11 -1.20 0.20 4.51; C12 0.39 2.07 2.16; O13 0.47 2.73 3.13; C14 1.91 -0.67 2.11; O15 2.56 -0.95 3.05; O16 -5.68 -1.66 1.59; Rh(s) -0.90 -0.43 -0.09; Rh(s) 0.48 1.95 0.23; Rh(s) 1.86 -0.45 0.18; Rh(s) -3.53 -0.39 0.05; Rh(s) -2.19 -2.74 0.15; Rh(s) -4.97 -2.79 0.05; Rh(s) -6.28 -0.44 0.09"}}, "notes": ["Whatever has over nine atoms other than H is in a wider cell than the rest. Each energy is taken against its own cell's clean slab."], "doubts": ["Some of these results are doubtful; see the notes after them."], "notes_on_the_results": {"doubts": ["Rh(cyclo[CCHCHCHCH])(CO)2* has a ligand that touches its Rh only by another atom than the usual C, which is 2.71 Å away.", "Rh(cyclo[CCHCHCHCH])(CO)2* has a ring that lies on the slab, and holds its Rh by only one carbon, so it's well on the way to splitting."]}, "run_times": ["a search for a fragment's poses with the learned potential PET-MAD (115 atoms): 945 s on 16 vCPUs (AMD EPYC).", "a search for a step's saddles with the learned potential PET-MAD (116 atoms): 1,403 s on 16 vCPUs (AMD EPYC).", "rev-vdW-DF2 search for a saddle and its ends in our DFT code, with the learned potential PET-MAD choosing the steps (116 atoms): 1,321 s on 16 vCPUs (AMD EPYC).", "rev-vdW-DF2 relaxation of a slab in our DFT code (100 atoms): 59 s on 16 vCPUs (AMD EPYC).", "rev-vdW-DF2 single point on a slab in our DFT code, with a search for lower electronic states, 3 runs (100 to 116 atoms): 37 to 960 s each on 16 vCPUs (AMD EPYC).", "r²SCAN+rVV10 single point on a slab in our DFT code, with a search for lower electronic states, 2 runs (100 to 116 atoms): 350 to 352 s each on 16 vCPUs (AMD EPYC).", "optB88-vdW single point on a slab in our DFT code, with a search for lower electronic states, 2 runs (100 to 116 atoms): 75 to 105 s each on 16 vCPUs (AMD EPYC).", "RPBE single point on a slab in our DFT code, with a search for lower electronic states, 2 runs (100 to 116 atoms): 57 to 91 s each on 16 vCPUs (AMD EPYC).", "searches for saddles and their ends with a learned potential, and not DFT (116 atoms): 22 s on one shared H100.", "rev-vdW-DF2 force constants of an adsorbate by finite differences in our DFT code, 3 runs (116 atoms): 915 to 1,121 s each on 16 vCPUs (AMD EPYC)."]}